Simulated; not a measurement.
{"material": "amorphous Ga₅₃Sn₃₆Zn₁₁ oxide", "family": "amorphous oxide semiconductors", "design": {"base": "Ga", "second": "Sn", "second_percent": 36, "third": "Zn", "third_percent": 11, "fourth": null, "fourth_percent": 0}, "nominal_atomic_percent": {"Ga": 20.19, "O": 61.9, "Sn": 13.71, "Zn": 4.19}, "method": "One cell of this glass, which learned potentials quenched from the melt and DFT then relaxed. One cell's values scatter about the glass's. Springs kept the hot anions from pairing. So fast a quench leaves more disorder than a real glass has, and the composition may really crystallise or unmix. VASP then calculated the cells in r²SCAN+rVV10 at one k-point, without spin. A cell counts as relaxed if no force is over 0.15 eV/Å. A learned potential proposes how the ions follow a strain or a field, and directions in which it slides are pinned. That can leave one cell's modulus a fifth too high. The moduli are Voigt's averages, an upper bound. Neighbours are counted within 1.32 times the cation's usual distance to its three nearest anions, and their means are over the cations. The mean bond length averages each kind of bond's median. The formation energy is from the elements' crystals and molecules, whose runs had their own cutoff and k-meshes, with no correction. The electrons' responses are plain r²SCAN's. The spectrum is of independent electrons on a finer mesh, with the empty bands raised by HSE06's shift. Tauc's line is fitted where α is 30,000 to 200,000 per cm, and no gap is given where it ends well below the cells' lowest transitions. The index is at 633 nm, from ε∞ in a finite field, with that spectrum's dispersion.", "check_against_measurements": {"summary": "Against measurements on dense films and bulk glasses of oxides and oxynitrides, this method's mean error, and its root-mean-square error in a change, were: density 1% low and 5% (45 cases); Young's modulus 18% low and 21% (29 cases); index 1% high and 3% (34 cases); dielectric constant κ 3% low and 37% (76 cases); Tauc gap 13% low and 23% (31 cases, and 1 with no value). Over amorphous materials of all sorts, they were 1% high and 2% for 50 bond lengths, and 1% high and 13% for 53 coordination numbers. No formation energy or thermal conductivity was compared.", "properties": {"density": {"bar": "met", "least_change_taken_as_resolved": "12%"}, "Young's modulus": {"bar": "missed, with an error in a change of 21% (23% among films), against a bar of 11% and 64% for predicting no change", "least_change_taken_as_resolved": "26%"}, "refractive index": {"bar": "missed, with an error in a change of 4.1% among films, against a bar of 3.5% and 19% for predicting no change", "least_change_taken_as_resolved": "7%"}, "dielectric constant κ": {"bar": "missed, with an error in a change of 37% (45% among films), against a bar of 15% and 90% for predicting no change", "least_change_taken_as_resolved": "57%"}, "mean bond length": {"bar": "missed, with an error in a change of 2.7% among films, against a bar of 2% and 22% for predicting no change", "least_change_taken_as_resolved": "4%"}, "mean coordination number": {"bar": "missed, with an error in a change of 13% (15% among films), against a bar of 10% and 69% for predicting no change", "least_change_taken_as_resolved": "17%"}}}, "atoms_in_the_cell": {"Ga": 20, "O": 62, "Sn": 14, "Zn": 4}, "density_g_per_cm3": 6.034, "youngs_modulus_gpa": 131.808, "mean_coordination": 5.184, "mean_bond_length_angstrom": 1.989, "formation_energy_ev_per_atom": -1.857, "bulk_modulus_gpa": 111.463, "shear_modulus_gpa": 50.582, "failures": [], "structure_from_the_learned_potential": {"cubic_cell_side_angstrom": 10.609, "positions_angstrom": {"Ga": [[7.298, 8.392, 8.809], [7.129, 10.25, 6.559], [9.633, 6.231, 9.242], [8.191, 1.282, 4.092], [3.351, 5.81, 7.487], [3.099, 4.725, 4.639], [7.639, 4.173, 4.296], [1.701, 7.863, 5.349], [6.427, 6.975, 5.994], [0.29, 0.68, 2.211], [7.93, 0.698, 1.187], [2.133, 3.004, 2.56], [1.819, 1.001, 9.771], [5.766, 9.692, 2.8], [9.751, 8.934, 0.633], [4.404, 9.183, 5.932], [5.061, 4.275, 2.272], [0.081, 3.373, 4.982], [4.346, 0.879, 7.759], [9.531, 0.286, 8.847]], "O": [[3.86, 9.697, 7.65], [9.154, 1.441, 2.403], [8.969, 2.879, 4.677], [3.034, 1.817, 8.599], [9.248, 0.116, 0.056], [9.203, 4.362, 9.585], [2.166, 4.11, 1.071], [6.306, 3.858, 8.268], [0.042, 7.415, 4.596], [9.243, 5.367, 3.909], [6.994, 4.308, 2.536], [3.225, 10.568, 0.037], [7.458, 5.359, 5.767], [8.728, 1.798, 8.143], [6.269, 10.476, 1.057], [3.766, 3.148, 3.564], [5.044, 7.718, 5.025], [1.062, 1.797, 0.728], [6.451, 5.309, 0.259], [3.443, 1.266, 5.918], [10.04, 4.097, 1.6], [6.11, 1.176, 7.064], [7.532, 2.342, 0.197], [0.673, 2.63, 8.852], [2.32, 7.275, 7.098], [7.935, 8.599, 0.01], [0.784, 1.966, 6.016], [8.263, 9.808, 8.098], [6.291, 7.755, 2.671], [5.424, 0.946, 9.437], [0.833, 9.313, 6.461], [1.649, 1.394, 3.295], [5.6, 10.281, 4.945], [6.599, 2.368, 4.306], [8.531, 0.039, 5.459], [1.361, 4.141, 3.896], [10.315, 4.505, 6.423], [6.296, 8.641, 7.121], [0.688, 9.747, 1.295], [2.82, 9.335, 4.851], [1.364, 6.844, 1.696], [7.763, 6.57, 8.631], [0.934, 5.475, 9.705], [4.167, 5.912, 1.542], [7.64, 10.185, 3.117], [2.923, 4.362, 6.45], [8.756, 6.161, 0.941], [8.13, 7.8, 5.374], [2.652, 6.549, 4.356], [4.895, 5.243, 3.953], [0.709, 10.38, 8.891], [4.007, 8.748, 2.244], [3.776, 5.437, 9.267], [0.066, 10.262, 3.935], [2.495, 7.965, 9.92], [4.576, 0.642, 2.745], [5.156, 6.22, 7.206], [4.777, 3.041, 0.95], [10.204, 6.943, 7.542], [5.673, 7.706, 9.809], [9.357, 8.115, 2.356], [10.332, 7.908, 9.814]], "Sn": [[9.113, 9.05, 4.156], [0.517, 3.664, 10.551], [4.727, 1.119, 0.738], [5.879, 5.631, 8.969], [1.022, 8.37, 8.302], [4.301, 7.071, 3.253], [6.884, 2.124, 8.803], [4.809, 1.554, 4.488], [2.558, 6.021, 0.241], [1.53, 0.289, 5.214], [6.947, 7.192, 0.925], [10.266, 6.225, 2.456], [8.124, 4.182, 0.834], [9.409, 6.234, 5.809]], "Zn": [[9.725, 3.397, 7.848], [2.416, 9.057, 1.261], [4.149, 8.862, 9.396], [2.037, 2.828, 7.305]]}}, "structure_relaxed_by_dft": {"cubic_cell_side_angstrom": 10.585, "positions_angstrom": {"Ga": [[7.263, 8.393, 8.792], [7.112, 10.237, 6.537], [9.602, 6.221, 9.228], [8.169, 1.281, 4.077], [3.34, 5.792, 7.46], [3.088, 4.694, 4.609], [7.606, 4.154, 4.296], [1.7, 7.847, 5.325], [6.414, 6.942, 5.975], [0.296, 0.675, 2.236], [7.912, 0.686, 1.175], [2.128, 2.971, 2.508], [1.83, 0.996, 9.775], [5.741, 9.668, 2.808], [9.736, 8.932, 0.624], [4.406, 9.147, 5.947], [5.056, 4.262, 2.253], [0.096, 3.352, 4.962], [4.331, 0.882, 7.746], [9.536, 0.311, 8.8]], "O": [[3.825, 9.675, 7.653], [9.139, 1.452, 2.393], [8.951, 2.868, 4.681], [3.045, 1.846, 8.613], [9.254, 0.149, 0.041], [9.172, 4.339, 9.554], [2.164, 4.136, 1.045], [6.253, 3.848, 8.252], [0.039, 7.387, 4.574], [9.201, 5.362, 3.896], [6.982, 4.269, 2.521], [3.234, 10.516, 0.033], [7.445, 5.32, 5.785], [8.706, 1.809, 8.083], [6.248, 10.435, 1.049], [3.757, 3.138, 3.533], [5.033, 7.693, 5.01], [1.137, 1.822, 0.802], [6.437, 5.296, 0.269], [3.426, 1.278, 5.92], [10.019, 4.08, 1.602], [6.092, 1.189, 7.026], [7.502, 2.334, 0.185], [0.65, 2.571, 8.873], [2.309, 7.258, 7.074], [7.917, 8.609, 0.014], [0.767, 1.952, 6.035], [8.241, 9.803, 8.079], [6.291, 7.722, 2.68], [5.432, 0.924, 9.408], [0.809, 9.297, 6.442], [1.652, 1.385, 3.344], [5.585, 10.258, 4.922], [6.575, 2.367, 4.309], [8.524, 0.032, 5.443], [1.348, 4.131, 3.846], [10.333, 4.503, 6.402], [6.257, 8.634, 7.098], [0.701, 9.741, 1.285], [2.822, 9.32, 4.848], [1.367, 6.854, 1.684], [7.734, 6.562, 8.616], [0.917, 5.466, 9.672], [4.161, 5.903, 1.536], [7.621, 10.167, 3.098], [2.908, 4.336, 6.427], [8.751, 6.149, 0.926], [8.1, 7.772, 5.365], [2.645, 6.525, 4.334], [4.909, 5.221, 3.952], [0.737, 10.353, 8.865], [3.999, 8.729, 2.256], [3.762, 5.419, 9.246], [0.068, 10.219, 3.928], [2.485, 7.94, 9.897], [4.558, 0.656, 2.731], [5.144, 6.202, 7.187], [4.73, 3.039, 0.919], [10.167, 6.933, 7.521], [5.649, 7.698, 9.805], [9.329, 8.103, 2.347], [10.31, 7.898, 9.787]], "Sn": [[9.082, 9.026, 4.148], [0.513, 3.663, 10.529], [4.722, 1.115, 0.727], [5.853, 5.623, 8.961], [1.021, 8.352, 8.277], [4.302, 7.043, 3.248], [6.873, 2.124, 8.762], [4.784, 1.554, 4.479], [2.554, 6.015, 0.229], [1.524, 0.285, 5.212], [6.942, 7.188, 0.923], [10.249, 6.222, 2.457], [8.109, 4.164, 0.829], [9.388, 6.212, 5.798]], "Zn": [[9.721, 3.394, 7.812], [2.399, 8.988, 1.269], [4.135, 8.885, 9.425], [2.041, 2.813, 7.294]]}}, "run_times": ["melt and quench on the learned potential PET-MAD-S 1.6 (with VASP's single points, to correct its pressure), 6 runs (97 to 100 atoms): 2,243 to 5,273 s each on 16 vCPUs (AMD EPYC, Intel Xeon).", "r²SCAN+rVV10 relaxation in VASP, 6 runs (97 to 100 atoms): 563 to 2,850 s each on 16 vCPUs (AMD EPYC, Intel Xeon).", "r²SCAN response to a field in VASP, 4 runs (97 to 100 atoms): 1,510 to 3,319 s each on 16 vCPUs (AMD EPYC, Intel Xeon).", "r²SCAN+rVV10 force constants in VASP, 4 runs (97 to 100 atoms): 1,393 to 2,565 s each on 16 vCPUs (AMD EPYC, Intel Xeon).", "r²SCAN+rVV10 elastic constants in VASP, 5 runs (97 to 100 atoms): 1,968 to 3,725 s each on 16 vCPUs (AMD EPYC, Intel Xeon).", "HSE06 levels in VASP, 4 runs (97 to 100 atoms): 319 to 507 s each on 16 vCPUs (AMD EPYC).", "r²SCAN optical spectrum in VASP, 4 runs (97 to 100 atoms): 1,091 to 2,546 s each on 16 vCPUs (AMD EPYC, Intel Xeon).", "r²SCAN+rVV10 elastic constants in VASP, with no result: 4,160 s on 16 vCPUs (AMD EPYC)."]}